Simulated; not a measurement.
{"formula": "AmIF", "space_group": "P4/nmm", "property": "electric field gradients and quadrupole couplings", "method": {"name": "r²SCAN+rVV10", "program": "dft", "known_error": "In our tests on 74 crystals, none a known magnet or with a U, 83 quadrupole couplings lay typically 10% from the measured ones, but small ones can be far off, and in four salts with nearly degenerate d orbitals Fe's Mössbauer splittings were mostly 1.6 to 3 times too large."}, "notes": ["The gradients are for atoms at rest. Vzz is the tensor's principal value of largest size. A coupling is the size of eQVzz/h, for the isotope's tabulated quadrupole moment Q (Stone, IAEA, INDC(NDS)-0833, 2021).", "Spin–orbit coupling is left out, which can move the gradients at and beside Am and I. In our tests it moved some heavy elements' by next to nothing, and Bi's in Bi₂Se₃ by over half.", "The gradients are those of the magnetic state, whose order, uneven filling of the orbitals or slight distortion can give a site a gradient or an asymmetry that the structure's symmetry forbids. Where it makes a site's atoms differ, the largest is given. An NQR line leaves out the hyperfine field of that order, which would split it.", "The remaining notes are on the crystal's structure and ground state.", "Nearly all the compounds of Am from which the hull is built are copies of like elements' compounds, so a missing competing phase is likelier than usual.", "In our tests against measurement, r²SCAN bound trivalent americium too weakly, by about 0.8 eV for each Am atom, and tetravalent by 0.4. So it can make americium divalent where it really isn't.", "r²SCAN puts the filled 5f levels of americium too high and the empty ones too low, so the real gap may be much wider than r²SCAN's, as it was by 1.5 to 2 eV in our tests of three dioxides.", "With spin–orbit coupling a gap in r²SCAN+rVV10 is usually too narrow, so it needn't be nearer the real one than the gap without.", "r²SCAN+rVV10 can choose the wrong magnetic order, or give one to a crystal that really has none."], "values": {"sites": {"Am": {"Vzz_1e21_V_per_m2": null}, "I": {"Vzz_1e21_V_per_m2": -4.57, "asymmetry": 0.01, "Vzz_axis": "along c", "isotope": "127I", "quadrupole_coupling_size_MHz": 76.1, "highest_NQR_line_MHz": 22.8}, "F": {"Vzz_1e21_V_per_m2": -0.23, "asymmetry": 0.14}}}, "structure": {"origin_choice": 2, "cell": {"a": 4.211, "c": 8.593}, "sites": [["Am", "2c", 0.25, 0.25, 0.1639], ["I", "2c", 0.25, 0.25, 0.663], ["F", "2a", 0.75, 0.25, 0]], "relaxed_in": "r²SCAN+rVV10", "starting_structure": "a calculated one, made by putting other elements into a structure from the Materials Project or the Crystallography Open Database, with its cell estimated from like compounds, by learned potentials and a fit to DFT's volumes"}, "ground_state": {"method": "r²SCAN+rVV10", "program": "dft", "energy_above_hull_meV_per_atom": 0, "magnetic_order": "antiferromagnetic"}, "notes_on_the_results": {"notes": ["In 10²¹ V/m², Vzz comes out as +17.5 (asymmetry 0.01) at Am. That isn't given as a value, since the f shell may be partly filled, and this calculation can't be relied on for which of its orbitals are filled.", "By Löwdin's projections, I's p orbital along the axis of Vzz holds 1.76 electrons, and the two across it 1.72 each on average. These counts move charge from anions to cations, so they compare only between sites with like neighbours, and to about 0.03 electron. In our tests an imbalance of under 0.2 electron followed the gradient poorly."]}, "run_times": {"this_property": ["r²SCAN+rVV10 single point with electric field gradients (12 atoms, 150 k-points, spin-polarised): 24 s on 16 vCPUs (Intel Xeon).", "r²SCAN+rVV10 single point (12 atoms, 150 k-points, spin-polarised): 34 s on 16 vCPUs (Intel Xeon).", "Together these used 15 vCPU-minutes."]}}